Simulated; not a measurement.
{"formula": "ScHf3Rh4", "space_group": "Pmmm", "property": "relaxed structure and formation energy", "method": {"name": "r²SCAN", "program": "dft", "known_error": "On alloys and other crystals with few anions or none in our tests, it missed measured formation enthalpies by 0.05 eV per atom and volumes by 1.5% on average. Its competing phases and elements may have used any of our builds. Put on one zero, their energies agreed within 0.13 meV per atom in nine of ten, but about one magnetic run in fifty ended in another state."}, "notes": ["A learned potential took the relaxation's first steps, and DFT finished it. No distortion of lower symmetry was looked for, except any that an order of spins or orbitals brings, so the crystal may be unstable against one.", "The values with spin–orbit coupling rest on a further run, with no atom moved. All the others leave it out.", "The hull is built from a list of measured and predicted phases of these elements, in the same method. Most of those were relaxed by a learned potential and then loosely by DFT, which in a few left the potential's cell as it was.", "In our tests the cohesive energies of 22 transition metals missed by 0.4 eV per atom on average, and a compound carries its elements' errors in proportion.", "The states at the Fermi level are averaged over about 0.1 eV.", "A label such as Hf1 counts that element's sites, in the structure's order.", "The formation energy is relative to hcp Sc (ferromagnetic in r²SCAN, unlike the real metal; the moments lower that metal by about 40 meV per Sc atom), hcp Hf and fcc Rh.", "Our list of phases has no other structure of this formula, so none was compared."], "values": {"formation_energy_eV_per_atom": -0.935, "energy_above_hull_meV_per_atom": 43, "cohesive_energy_eV_per_atom": 6.54, "band_gap_eV": 0.0, "states_at_fermi_level_per_eV_per_atom": 0.7, "unenhanced_sommerfeld_coefficient_mJ_per_K2_per_mol_of_atoms": 1.65, "density_g_per_cm3": 12.02, "volume_Å3_per_atom": 17.12, "magnetic_order": "none", "formation_energy_with_spin_orbit_eV_per_atom": -0.94, "band_gap_with_spin_orbit_eV": 0.0, "states_at_fermi_level_with_spin_orbit_per_eV_per_atom": 0.71, "dimensions_of_bonding": 3, "is_polar": false, "nearest_neighbours_Å": {"Hf–Rh": 2.76, "Sc–Rh": 2.81}, "neighbours": {"Sc": "8 Rh (4 at 2.81 and 4 at 2.87 Å), 2 Sc at 3.14 Å and 4 Hf at 3.28 Å", "Hf1": "8 Rh (4 at 2.76 and 4 at 2.81 Å) and 6 Hf (2 at 3.14 and 4 at 3.33 Å)", "Hf2": "8 Rh (2 at 2.79, 4 at 2.81 and 2 at 2.85 Å), 4 Hf (2 at 3.14 and 2 at 3.33 Å) and 2 Sc at 3.28 Å", "Rh1": "4 Hf at 2.79 Å, 4 Sc at 2.81 Å and 2 Rh at 3.14 Å", "Rh2": "8 Hf (4 at 2.81 and 4 at 2.85 Å) and 6 Rh (2 at 3.14 and 4 at 3.25 Å)", "Rh3": "6 Hf (2 at 2.76 and 4 at 2.81 Å), 2 Sc at 2.87 Å and 4 Rh (2 at 3.14 and 2 at 3.25 Å)"}, "lowest_mixture_of_other_formulas": [{"formula": "HfRh", "space_group": "Cmcm", "share_of_atoms": 0.7, "formation_energy_eV_per_atom": -0.946, "structure_is_by_analogy": true}, {"formula": "Sc5HfRh6", "space_group": "Cmmm", "share_of_atoms": 0.3, "formation_energy_eV_per_atom": -1.053, "structure_is_from": "Alexandria"}], "energy_above_that_mixture_meV_per_atom": 43}, "structure": {"cell": {"a": 3.138, "b": 4.669, "c": 9.351}, "sites": [["Sc", "1a", 0, 0, 0], ["Hf", "1c", 0, 0, 0.5], ["Hf", "2r", 0, 0.5, 0.2462], ["Rh", "1f", 0.5, 0.5, 0], ["Rh", "1h", 0.5, 0.5, 0.5], ["Rh", "2s", 0.5, 0, 0.2575]], "relaxed_in": "r²SCAN", "before_relaxation": {"source": "a calculated one from the Alexandria database", "space_group": "Pmmm", "cell": {"a": 3.288, "b": 4.594, "c": 9.183}, "sites": [["Sc", "1a", 0, 0, 0], ["Hf", "1c", 0, 0, 0.5], ["Hf", "2r", 0, 0.5, 0.2465], ["Rh", "1f", 0.5, 0.5, 0], ["Rh", "1h", 0.5, 0.5, 0.5], ["Rh", "2s", 0.5, 0, 0.2552]]}}, "notes_on_the_results": {"notes": ["No lower state came from starting with parallel or opposed spins."]}, "run_times": {"relaxation_and_ground_state": ["The learned potential PET-MAD, first guess at the structure, which DFT may not use (8 atoms): 11 s on 4 vCPUs (AMD EPYC).", "r²SCAN single point, 10 runs (8 atoms): from 10 s (240 k-points, light settings) to 35 s (240 k-points, spin-polarised, light settings) on 4 vCPUs (AMD EPYC), summing to 3.6 min.", "r²SCAN single point, 2 runs (16 atoms, 120 k-points, spin-polarised, light settings): 14 to 16 s each on 16 vCPUs (AMD EPYC).", "r²SCAN relaxation, 2 runs (8 atoms): 16 s (270 k-points, 8 steps) and 16 s (640 k-points, 4 steps) on 16 vCPUs (AMD EPYC).", "r²SCAN single point with band energies (8 atoms, 324 k-points, bands at 269 k-points): 14 s on 16 vCPUs (AMD EPYC).", "r²SCAN single point with density of states (8 atoms, 150 k-points, 1,200-point k-mesh for the density of states): 24 s on 4 vCPUs (AMD EPYC).", "r²SCAN+SOC single point with density of states (8 atoms, 150 k-points, 1,200-point k-mesh for the density of states): 39 s on 16 vCPUs (AMD EPYC).", "Together these used 47 vCPU-minutes."]}}